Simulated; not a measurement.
{"formula": "Na14Cd2O9", "space_group": "P-3", "property": "point defect", "of": {"defect": "interstitial Na"}, "method": {"name": "DD-RSH-CAM supercell at one k-point, with the atoms held where r²SCAN left them after a search in PBEsol, and corrected for its size", "program": "VASP 6.6.1, with our DFT code for the band gap and the permittivities, and pydefect 0.10.1 for the correction"}, "notes": ["Charges from +1 to −1 were calculated, in a supercell of 75 atoms whose images lie 11.5 Å apart. There, at one mean-value k-point, away from Γ, VASP relaxed six defect structures with PBEsol, and then, with r²SCAN, the best at each charge that the defect held. A relaxation stops, often at its first step in the second functional, once it is predicted to gain under 4 meV more in the first or 8 meV in the second, and that gain is counted. One that runs out of steps may have up to 50 meV left. The size correction (after Kumagai and Oba) uses a static permittivity of 6.6 to 7.7 by axis.", "Only its likeliest places were calculated, so a lower one may have been missed. Only the nearest neighbours are listed, so longer bonds may be left out.", "The remaining notes are on the crystal's structure and ground state.", "The gap of an oxide of Zn, Cd, In or tetravalent Sn in r²SCAN is often half the real one."], "caution": "Some of these results are doubtful; see the notes after them.", "values": {"host_band_gap_eV": 4.87, "stable_charges": [1, 0], "transition_levels": [{"charges": "+1/0", "above_valence_band_eV": 4.77, "below_conduction_band_eV": 0.09, "kind": "shallow donor"}]}, "structure": {"cell": {"a": 6.728, "c": 9.374}, "sites": [["Na", "2c", 0, 0, 0.2539], ["Na", "6g", 0.0411, 0.3583, 0.0922], ["Na", "6g", 0.0609, 0.6867, 0.4094], ["Cd", "2d", "1/3", "2/3", 0.7403], ["O", "1a", 0, 0, 0], ["O", "2d", "1/3", "2/3", 0.9753], ["O", "6g", 0.0388, 0.6947, 0.6598]], "relaxed_in": "r²SCAN", "starting_structure": "a calculated one from the Materials Project"}, "ground_state": {"method": "r²SCAN", "program": "our DFT code", "energy_above_hull_meV_per_atom": 2, "magnetic_order": "none"}, "notes_on_the_results": {"notes": ["VASP then ran DD-RSH-CAM on two of the defect's structures and on the perfect cell, with the atoms held. Those are the states that were stable in r²SCAN or might become so, and the hybrid hasn't tested any other charge. The valence-band top is the perfect cell's highest level, moved by r²SCAN's step from its k-point to the true top, and the gap of 4.9 eV is DD-RSH-CAM's by our DFT code. DD-RSH-CAM's share of exact exchange falls from 100% at short range to 32% at long range, which is the inverse of the crystal's electronic permittivity, and is half way between at 0.4 Å.", "As the Fermi level rises through the gap, the defect's charge goes from +1 to 0. (+1/0) is shallow: no deeper state of its electron was found, and a hydrogen-like model with a calculated band mass of 0.36 free-electron masses binds it by roughly 0.091 eV. No negative state was found to be stable in the gap.", "Counting from the valence-band top, the study from r²SCAN's energies, in HSE06's gap of 2.9 eV, has (+1/0) shallow, about 0.091 eV from the conduction-band bottom by a hydrogen-like model.", "At a charge of +1, it has 4 O at 2.28 to 2.41 Å and 6 Na at 2.73 Å.", "In DD-RSH-CAM some of the charge is in a band at a charge of 0, so that state is left out.", "These further numbers aren't settled. A state at a charge of 0 isn't counted, since some of the charge is in a band. If it is counted, then by DD-RSH-CAM's own states, at +1 and 0, (+1/0) lies 0.25 eV below the conduction-band bottom. The energy of so spread an electron depends on the cell. At its one k-point, the perfect crystal's lowest empty level lies 0.59 eV above the conduction-band bottom, and the electron gains up to 0.55 eV by exchange with itself.", "A shallow level's depth isn't the hybrid's own, since the model takes its mass and permittivity from the study in r²SCAN. In our tests on nine oxides of Zn, Cd or main-group metals, DD-RSH-CAM's gap was always wider than the measured one, by 0.7 eV on average. So this gap may be too wide, and levels may lie nearer one edge or both than is given."], "on_the_method": {"known_error": "This sort of defect wasn't checked systematically, but donors' levels deeper than 0.1 eV were 0.4 eV from measured ones on average, and anion vacancies' 0.2 eV."}}, "run_times": {"this_property": ["Our DFT code, r²SCAN DFPT permittivity and Born charges with their ground state (25 atoms, 48 k-points, further k-points of its own for the field's response): 54 s on 16 vCPUs (AMD EPYC).", "Our DFT code, RPA@r²SCAN dielectric matrix at one q-point with its ground state (25 atoms, 4 k-points, 1,533 empty bands, 150 eV screening cutoff): 84 s on 16 vCPUs (Intel Xeon).", "Our DFT code, DD-RSH-CAM single point (25 atoms, 24 k-points): 91 s on 16 vCPUs (Intel Xeon).", "Our DFT code, r²SCAN single point (25 atoms, 24 k-points): 13 s on 4 vCPUs (AMD EPYC).", "Our DFT code, HSE06 single point (25 atoms, 24 k-points): 55 s on 16 vCPUs (AMD EPYC).", "Our DFT code, r²SCAN single point with band energies (25 atoms, 48 k-points, bands at 4 k-points): 16 s on 4 vCPUs (AMD EPYC).", "Our DFT code, r²SCAN DFPT Γ-point phonons, permittivity and Born charges with their ground state (25 atoms, 48 k-points, further k-points of its own for the field's response): 73 s on 16 vCPUs (AMD EPYC).", "pydefect, finite-size charge corrections, 7 runs: 2 to 4 s each on 4 vCPUs, summing to 19 s.", "Its runs, timed or not, include those on the perfect crystal, and the semilocal search for the defect's structures."]}}